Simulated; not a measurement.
{"formula": "GaS", "space_group": "P-6m2", "property": "point defect", "of": {"defect": "Ga vacancy", "site": ["Ga", "2h", "1/3", "2/3", 0.4215]}, "method": {"name": "HSE06 supercell at one k-point, with the atoms held where r²SCAN+rVV10 left them after a search in PBEsol, and corrected for its size", "program": "VASP 6.6.1, with our DFT code for the band gap and the permittivities, and pydefect 0.10.1 for the correction"}, "notes": ["Charges from +3 to −1 were calculated, in a supercell of 56 atoms whose images lie 9.5 Å apart. There, at one mean-value k-point, away from Γ, VASP relaxed 17 defect structures with PBEsol, and then, with r²SCAN+rVV10, the best at each charge that the defect held. A relaxation stops, often at its first step in the second functional, once it is predicted to gain under 4 meV more in the first or 8 meV in the second, and that gain is counted. One that runs out of steps may have up to 50 meV left. The size correction (after Kumagai and Oba) uses a static permittivity of 5.4 to 9.5 by axis. Of two sites it is on the one that is lowest at a charge of +1, by 0.01 eV in PBEsol. Its other charges were started only there, and on another site its levels may differ.", "Only the nearest neighbours are listed, so longer bonds may be left out.", "The remaining notes are on the crystal's structure and ground state.", "The gap in r²SCAN+rVV10 is typically 20 to 30% too narrow, by our tests."], "caution": "Some of these results are doubtful; see the notes after them.", "values": {"host_band_gap_eV": 2.4, "stable_charges": [0, -1], "further_charges_may_be_stable": true, "transition_levels": [{"charges": "0/-1", "above_valence_band_eV": null, "below_conduction_band_eV": null}]}, "structure": {"cell": {"a": 3.58, "c": 15.522}, "sites": [["Ga", "2g", 0, 0, 0.0785], ["Ga", "2h", "1/3", "2/3", 0.4215], ["S", "2g", 0, 0, 0.3525], ["S", "2i", "2/3", "1/3", 0.1475]], "relaxed_in": "r²SCAN+rVV10", "starting_structure": "a calculated one from the Alexandria database"}, "ground_state": {"method": "r²SCAN+rVV10", "program": "our DFT code", "energy_above_hull_meV_per_atom": 0, "magnetic_order": "none"}, "notes_on_the_results": {"notes": ["VASP then ran HSE06 on three of the defect's structures and on the perfect cell, with the atoms held. Those are the states that were stable in r²SCAN or might become so, and the hybrid hasn't tested any other charge. The valence-band top is the perfect cell's highest level, moved by r²SCAN's step from its k-point to the true top, and the gap of 2.4 eV is HSE06's by our DFT code.", "A carrier is widely spread in the hybrid. In so small a cell its exchange with itself and the size correction then make its level too deep, so that isn't settled. In our tests such acceptors came out 0.15 to 0.35 eV deeper than measured.", "As the Fermi level rises through the gap, the defect's charge seems to go from 0 to −1. (0/−1) isn't settled, and came out 0.20 eV above the valence-band top and 2.20 eV below the conduction-band bottom. No positive state was found to be stable in the gap (though the crossing (+1/0) lies only 0.13 eV inside the valence band).", "Counting from the valence-band top, the study from r²SCAN+rVV10's energies, in the same gap, has (0/−1) shallow, about 0.11 eV from the valence-band top by a hydrogen-like model.", "At a charge of 0, with one unpaired electron and 60% of the atoms' spin on eight S, one S atom nearby moves 1.1 Å towards the site, and then has 3 Ga at 2.38 to 2.41 Å. At a charge of −1, one S atom nearby moves 1.1 Å towards the site, and then has 3 Ga at 2.39 Å.", "At a charge of 0 a carrier has a wide orbital, which in so small a cell gains up to 0.11 eV too much by exchange with itself, so it may be bound that much less.", "The study in r²SCAN has these doubts, which the hybrid hasn't tested. A separate search, for the crystal's doping limits, found this defect lower, with a formation energy at the valence-band top of 7.70 eV at a charge of −3, though perhaps on another site. So a stable charge or a level may be missing or wrong here."], "on_the_method": {"known_error": "This sort of defect wasn't checked systematically, but donors' levels deeper than 0.1 eV were 0.3 eV from measured ones on average, and anion vacancies' 0.5 eV."}}, "run_times": {"this_property": ["Our DFT code, r²SCAN single point, 2 runs (8 atoms): 7 s (98 k-points) and 10 s (363 k-points) on 4 vCPUs (AMD EPYC).", "Our DFT code, r²SCAN single point with band energies, 2 runs (8 atoms, 98 k-points): 8 s (bands at 12 k-points) and 11 s (bands at 53 k-points) on 4 vCPUs (AMD EPYC).", "Our DFT code, HSE06 single point with band energies (8 atoms, 98 k-points, bands at 3 k-points): 39 s on 16 vCPUs (AMD EPYC).", "Our DFT code, r²SCAN single point with band energies (8 atoms, 128 k-points, bands at 4 k-points): 9 s on 4 vCPUs (Intel Xeon).", "Our DFT code, r²SCAN DFPT Γ-point phonons, permittivity and Born charges with their ground state (8 atoms, 128 k-points, further k-points of its own for the field's response): 27 s on 16 vCPUs (AMD EPYC).", "pydefect, finite-size charge corrections, 19 runs: 2 to 3 s each on 4 vCPUs, summing to 50 s.", "Its runs, timed or not, include those on the perfect crystal, and the semilocal search for the defect's structures."]}}